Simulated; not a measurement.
{"material": "amorphous SiO₂/largely crystalline HfO₂ with an oxide layer of 75% Ac and 25% Sr", "family": "dipole layers between amorphous silica and largely crystalline hafnia", "design": {"dopant": "Ac", "codopant": "Sr", "share": 25}, "added_cations_1e14_per_cm2": {"Ac": 5.44, "Sr": 1.81}, "method": "Learned potentials made this structure. NEP89 quenched the two films, and PET-MAD relaxed them, and then, with every mass set to 25 u, melted the middle of the stack at 5000 K, held it at 3200 K for 4.5 ps, cooled it to 1400 K in 9 ps and then to 100 K, and relaxed it. r²SCAN at 500 eV (PAW, Γ point, dipole correction) then relaxed it for up to 12 steps, towards 0.12 eV/Å. Atoms tagged 0 stayed where the potentials put them, and those tagged 2 moved as one body. The undoped stacks' and crystalline oxides' values were calculated beforehand in the DFT code, with the same PAW files. A threshold shift is the vacuum step of a blank, which is the same stack with a layer of HfO₂, less this stack's.", "check_against_measurements": "This method missed its check: for six elements, differences between mean shifts were 0.32 V off, where 0.25 was allowed and predicting no change gives 0.44. That supports a large change's direction, and not its size. The other quantities are unchecked. No measured shift was compared for Ac. Measured with Sr alone, in other stacks: the most negative of five caps of unknown dose (Kirsch et al., Applied Physics Letters, 2008), whose shifts were 0.25 to 0.6 V in size (Sivasubramani et al., VLSI Symposium 2007).", "limits": "There is no silicon channel, gate metal or fixed charge, and the layer was put at the interface by hand. The potentials have no explicit long-range electrostatics. PET-MAD's energies favour large dipoles more than r²SCAN's do, so it probably exaggerates differences between layers. The slab's free faces can set its gap. The melt's height is fixed by an assumed volume for each oxide, which the added thickness mostly repeats.", "note": "This is one small glass. Its step scatters from glass to glass by 0.6 to 1.2 V, depending on the layer, so only the mean of many is a prediction. A state's shares are as the DFT code divides it among the atoms, and another division would give other shares.", "zero_of_the_shifts": "The blank only adds HfO₂ to HfO₂, which should shift nothing, yet its vacuum step lies 0.26 ± 0.05 V from that of the stack with no layer, for an unknown cause. So the zero of these shifts is unsure by about that much, and those from the blank were mostly more negative than the measured ones.", "threshold_shift_of_all_cells_V": {"mean": -0.721, "standard_error": 0.079, "cells": 128, "mean_from_the_stack_with_no_layer": -0.456}, "r2SCAN": {"vacuum_step_hafnia_less_silica_eV": -0.946, "slab_gap_eV": 3.805, "highest_filled_state_shares": {"Si": 0.01, "O": 0.94, "Hf": 0.03, "Ac": 0.01, "Sr": 0.0}, "lowest_empty_state_shares": {"Si": 0.0, "O": 0.52, "Hf": 0.47, "Ac": 0.0, "Sr": 0.0}, "threshold_shift_V": -0.215, "largest_force_left_eV_per_angstrom": 0.047, "dopants": {"Ac": {"effective_coordination_number": 5.78, "oxygen_bond_angstrom": 2.55, "share_of_its_oxygens_on_Si": 0.5, "share_of_its_oxygens_on_Hf": 0.59}, "Sr": {"effective_coordination_number": 6.13, "oxygen_bond_angstrom": 2.558, "share_of_its_oxygens_on_Si": 0.45, "share_of_its_oxygens_on_Hf": 0.55}}, "Si_O_Si_bridges": 41, "oxygens_on_one_Si": 14, "O_O_bonds": 0}, "structure_from_the_learned_potentials": {"cell_angstrom": [10.5, 10.5, 30.0], "elements": "Si Si O O Si O Si O Si Si O O O O O O Si O O Si O O Si O O O O O Si O O O O Si O O Si Si O O Si O Si Si O O Si Si O O O O O O Si O O O O O O O Si O O Si O Si Si O O Si O O O O O O Hf O Hf O O O Hf O O O O O O O Hf O O Hf O O O Hf O Hf Hf Hf Hf O Hf O Hf Hf O Hf O O O O O Hf O O Hf Hf O O Hf Hf O O O O O O O O O Hf Hf O O O Hf O Hf Hf Ac Ac Ac O Sr O Ac O O Ac Ac O O O O O O Sr O", "tags": "0101000011100001110111100100111111100110000111000101011000111001111011102221111221112111112212221111212212212112212121122121211112111222112111121111111111111111111", "positions_angstrom": [[4.026, 0.804, 6.161], [7.909, 3.17, 12.228], [7.85, 9.579, 5.315], [8.312, 9.336, 9.856], [6.425, 9.243, 6.072], [7.815, 1.216, 8.528], [9.622, 6.257, 5.99], [5.628, 2.714, 8.808], [4.727, 7.877, 10.882], [1.791, 3.272, 10.208], [5.257, 3.309, 15.232], [0.784, 2.546, 5.47], [5.471, 4.987, 5.521], [0.204, 5.222, 5.289], [9.85, 6.064, 7.608], [5.264, 7.603, 9.362], [6.819, 1.986, 9.632], [1.809, 9.956, 9.54], [6.724, 6.075, 7.582], [6.316, 6.403, 9.109], [0.451, 4.141, 9.746], [3.353, 3.962, 10.097], [2.48, 4.592, 15.92], [9.876, 7.841, 5.643], [8.093, 5.905, 5.48], [7.166, 1.846, 12.905], [2.8, 4.302, 5.409], [1.184, 4.244, 7.482], [5.663, 8.802, 13.376], [6.042, 0.992, 10.698], [1.509, 6.354, 9.202], [1.742, 3.028, 11.791], [7.117, 8.749, 14.207], [4.656, 4.004, 9.091], [5.658, 5.068, 9.76], [3.598, 0.368, 7.694], [8.024, 10.09, 8.438], [1.043, 6.824, 10.709], [3.935, 6.626, 11.45], [4.524, 2.376, 6.005], [1.084, 0.961, 5.773], [5.212, 10.276, 5.688], [9.383, 9.387, 5.884], [8.597, 7.887, 10.557], [4.557, 2.227, 12.764], [2.579, 3.246, 14.915], [1.238, 4.073, 5.87], [2.177, 0.593, 8.483], [4.113, 4.438, 7.662], [8.629, 8.108, 12.151], [6.049, 7.687, 5.674], [3.908, 9.271, 10.852], [2.629, 0.649, 5.292], [9.986, 7.115, 10.328], [8.715, 8.668, 13.655], [6.734, 9.429, 7.674], [9.28, 9.691, 7.49], [1.032, 0.646, 7.361], [7.291, 4.457, 13.051], [1.261, 5.762, 11.901], [1.565, 8.188, 11.373], [10.432, 10.447, 5.191], [4.257, 4.004, 6.104], [9.452, 3.165, 12.574], [7.593, 6.757, 10.012], [2.331, 9.559, 11.024], [2.0, 0.024, 12.23], [0.467, 5.274, 8.502], [5.762, 1.243, 12.279], [5.979, 8.205, 11.897], [2.064, 1.981, 9.295], [6.55, 6.152, 5.987], [5.499, 9.847, 23.997], [7.964, 8.428, 22.654], [2.949, 9.971, 24.11], [7.503, 6.508, 20.55], [3.69, 2.043, 16.966], [0.314, 1.303, 22.152], [1.589, 1.814, 16.588], [10.472, 9.998, 24.153], [9.8, 1.424, 23.8], [3.774, 5.089, 16.845], [0.12, 8.104, 22.046], [9.668, 5.403, 18.782], [9.567, 4.761, 23.667], [9.179, 10.339, 17.496], [7.269, 2.995, 20.086], [6.785, 7.887, 17.815], [4.359, 8.189, 14.019], [0.071, 5.095, 21.934], [3.06, 6.628, 24.038], [7.988, 4.576, 22.483], [2.023, 1.203, 19.75], [0.564, 3.087, 23.947], [8.433, 6.454, 24.128], [6.72, 10.032, 22.427], [6.786, 10.211, 20.405], [7.376, 2.729, 16.306], [5.456, 5.042, 21.873], [5.493, 3.037, 17.29], [5.528, 1.372, 22.191], [4.23, 10.342, 17.631], [4.203, 8.31, 23.548], [1.893, 3.083, 22.421], [6.197, 8.226, 19.763], [2.716, 8.337, 22.134], [1.605, 10.034, 22.504], [6.179, 6.163, 15.479], [4.255, 1.124, 23.801], [0.218, 9.549, 18.37], [6.611, 4.724, 17.828], [9.626, 8.103, 23.705], [0.373, 6.514, 24.009], [5.543, 8.237, 21.816], [2.794, 4.875, 22.193], [3.956, 0.976, 19.57], [5.781, 1.814, 24.809], [5.234, 6.816, 17.099], [6.054, 1.207, 18.061], [8.651, 3.034, 24.509], [6.929, 6.402, 22.61], [6.36, 4.802, 19.903], [8.039, 0.944, 23.079], [2.186, 0.055, 17.78], [4.323, 5.011, 23.702], [7.055, 4.476, 15.067], [8.882, 4.892, 15.69], [2.343, 0.614, 15.023], [1.462, 3.983, 17.072], [3.48, 3.088, 23.871], [1.234, 10.034, 20.365], [3.942, 8.305, 16.739], [5.028, 6.376, 19.217], [5.552, 6.84, 23.984], [2.733, 1.219, 22.279], [1.687, 6.538, 22.44], [5.849, 1.552, 20.055], [0.594, 1.745, 18.406], [6.012, 4.367, 24.489], [1.856, 3.095, 20.405], [4.123, 1.625, 14.753], [4.677, 9.103, 19.073], [9.902, 6.559, 20.305], [6.841, 2.881, 23.569], [9.304, 3.369, 17.703], [7.773, 0.405, 15.796], [3.38, 4.794, 12.615], [9.581, 7.652, 14.535], [9.982, 5.463, 13.487], [7.612, 3.03, 10.614], [2.185, 8.367, 15.026], [9.261, 10.179, 13.827], [10.349, 1.953, 15.668], [0.48, 1.441, 13.253], [2.787, 4.998, 19.279], [4.84, 3.46, 19.325], [9.589, 8.183, 19.271], [0.727, 8.336, 16.948], [2.008, 5.778, 14.924], [5.17, 0.273, 15.793], [1.411, 6.58, 20.302], [8.988, 7.093, 16.914], [5.419, 10.443, 13.175]]}, "structure_after_r2SCAN": {"cell_angstrom": [10.5, 10.5, 30.0], "elements": "Si Si O O Si O Si O Si Si O O O O O O Si O O Si O O Si O O O O O Si O O O O Si O O Si Si O O Si O Si Si O O Si Si O O O O O O Si O O O O O O O Si O O Si O Si Si O O Si O O O O O O Hf O Hf O O O Hf O O O O O O O Hf O O Hf O O O Hf O Hf Hf Hf Hf O Hf O Hf Hf O Hf O O O O O Hf O O Hf Hf O O Hf Hf O O O O O O O O O Hf Hf O O O Hf O Hf Hf Ac Ac Ac O Sr O Ac O O Ac Ac O O O O O O Sr O", "tags": "0101000011100001110111100100111111100110000111000101011000111001111011102221111221112111112212221111212212212112212121122121211112111222112111121111111111111111111", "positions_angstrom": [[4.026, 0.804, 6.161], [7.79, 3.38, 12.134], [7.85, 9.579, 5.315], [8.282, 9.359, 9.868], [6.425, 9.243, 6.072], [7.815, 1.216, 8.528], [9.622, 6.257, 5.99], [5.628, 2.714, 8.808], [4.718, 7.895, 10.852], [1.792, 3.291, 10.173], [4.869, 3.564, 14.961], [0.784, 2.546, 5.47], [5.471, 4.987, 5.521], [0.204, 5.222, 5.289], [9.85, 6.064, 7.608], [5.315, 7.643, 9.347], [6.831, 1.999, 9.613], [1.847, 9.967, 9.558], [6.724, 6.075, 7.582], [6.333, 6.411, 9.111], [0.428, 4.134, 9.72], [3.35, 3.966, 10.074], [2.193, 4.76, 15.762], [9.876, 7.841, 5.643], [8.093, 5.905, 5.48], [7.126, 2.04, 12.873], [2.8, 4.302, 5.409], [1.184, 4.244, 7.482], [5.735, 8.72, 13.355], [6.126, 0.984, 10.684], [1.533, 6.343, 9.167], [1.72, 3.043, 11.75], [7.176, 8.532, 14.241], [4.664, 4.011, 9.091], [5.654, 5.086, 9.758], [3.598, 0.368, 7.694], [8.024, 10.09, 8.438], [1.064, 6.877, 10.657], [3.815, 6.669, 11.284], [4.524, 2.376, 6.005], [1.084, 0.961, 5.773], [5.212, 10.276, 5.688], [9.383, 9.387, 5.884], [8.616, 7.89, 10.513], [4.489, 1.981, 12.689], [2.205, 3.432, 14.743], [1.238, 4.073, 5.87], [2.177, 0.593, 8.483], [4.113, 4.438, 7.662], [8.637, 7.987, 12.122], [6.049, 7.687, 5.674], [3.958, 9.333, 10.897], [2.629, 0.649, 5.292], [10.058, 7.294, 10.188], [8.716, 8.701, 13.566], [6.734, 9.429, 7.674], [9.28, 9.691, 7.49], [1.032, 0.646, 7.361], [6.98, 4.62, 12.825], [1.178, 5.788, 11.826], [1.617, 8.204, 11.374], [10.432, 10.447, 5.191], [4.257, 4.004, 6.104], [9.318, 3.471, 12.533], [7.659, 6.728, 9.954], [2.364, 9.592, 11.058], [1.959, 0.031, 12.268], [0.467, 5.274, 8.502], [5.835, 1.19, 12.268], [5.978, 8.044, 11.894], [2.053, 1.996, 9.263], [6.55, 6.152, 5.987], [5.086, 10.135, 23.811], [7.552, 8.715, 22.468], [2.536, 10.258, 23.924], [7.106, 6.775, 20.377], [3.314, 2.256, 16.766], [-0.108, 1.601, 21.964], [1.16, 2.028, 16.408], [10.059, 10.286, 23.967], [9.388, 1.712, 23.614], [3.506, 5.177, 16.704], [-0.298, 8.396, 21.878], [9.328, 5.718, 18.594], [9.155, 5.049, 23.481], [9.07, 10.155, 16.942], [6.872, 3.263, 19.878], [6.431, 8.12, 17.653], [4.317, 8.348, 13.934], [-0.346, 5.362, 21.761], [2.647, 6.916, 23.852], [7.576, 4.864, 22.297], [1.6, 1.478, 19.56], [0.151, 3.375, 23.76], [8.02, 6.741, 23.942], [6.307, 10.32, 22.241], [6.391, 10.492, 20.227], [6.973, 2.99, 16.131], [5.042, 5.32, 21.704], [5.073, 3.344, 17.073], [5.115, 1.659, 22.005], [3.876, 10.61, 17.452], [3.791, 8.598, 23.362], [1.481, 3.371, 22.235], [5.808, 8.508, 19.578], [2.304, 8.625, 21.948], [1.192, 10.321, 22.318], [5.784, 6.287, 15.276], [3.843, 1.412, 23.615], [0.006, 9.615, 18.156], [6.233, 5.006, 17.674], [9.213, 8.39, 23.519], [-0.04, 6.801, 23.823], [5.127, 8.518, 21.634], [2.381, 5.163, 22.007], [3.536, 1.257, 19.382], [5.368, 2.102, 24.623], [4.935, 7.027, 16.918], [5.635, 1.475, 17.872], [8.238, 3.321, 24.323], [6.517, 6.69, 22.424], [5.939, 5.061, 19.715], [7.626, 1.231, 22.893], [1.815, 0.287, 17.608], [3.91, 5.299, 23.516], [6.747, 4.667, 14.838], [8.529, 5.166, 15.52], [1.956, 0.796, 14.902], [1.108, 4.218, 16.878], [3.067, 3.376, 23.685], [0.876, 10.292, 20.209], [3.691, 8.56, 16.59], [4.633, 6.651, 19.032], [5.139, 7.128, 23.798], [2.321, 1.507, 22.093], [1.274, 6.825, 22.254], [5.429, 1.829, 19.842], [0.155, 1.981, 18.207], [5.599, 4.654, 24.302], [1.468, 3.371, 20.218], [3.743, 1.822, 14.601], [4.291, 9.399, 18.927], [9.46, 6.844, 20.136], [6.428, 3.168, 23.383], [8.883, 3.671, 17.556], [7.528, 0.642, 15.467], [3.329, 4.884, 12.582], [9.786, 7.878, 14.43], [10.023, 5.579, 13.547], [7.614, 3.1, 10.525], [1.978, 8.577, 14.835], [9.028, 10.278, 13.562], [9.95, 2.158, 15.443], [0.245, 1.536, 13.056], [2.328, 5.332, 19.058], [4.44, 3.733, 19.146], [9.183, 8.475, 19.138], [0.667, 8.232, 17.022], [1.851, 5.976, 14.762], [4.82, 0.51, 15.569], [0.983, 6.887, 20.161], [8.685, 7.42, 16.701], [5.924, 10.343, 13.122]]}, "run_times": ["melt and quench of 2 cells with the learned potential PET-MAD, 64 runs (163 atoms): 2,123 to 6,211 s each on 4 vCPUs (AMD EPYC, Intel Xeon).", "r²SCAN relaxation, 128 runs (163 atoms): 343 to 2,501 s each on 16 vCPUs (AMD EPYC, Intel Xeon).", "HSE06 single point, 4 runs (163 atoms): 776 to 2,224 s each on 16 vCPUs (AMD EPYC, Intel Xeon)."]}